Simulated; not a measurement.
{"formula": "Zr3IrAl3", "space_group": "Cmcm", "property": "Mössbauer parameters", "of": {"nucleus": "193Ir"}, "method": {"name": "r²SCAN", "program": "dft", "known_error": "These runs use's own PAW data, which differ from the ground state's."}, "notes": ["Spin–orbit coupling is left out, which can move the gradients at and beside Ir. In our tests it moved some heavy elements' by next to nothing, and Bi's in Bi₂Se₃ by over half.", "Where the asymmetry is near 1, the signs and Vzz's axis say little."], "structure": {"cell": {"a": 3.46, "b": 10.677, "c": 14.095}, "sites": [["Zr", "4c", 0, 0.0036, 0.25], ["Zr", "8f", 0, 0.3113, 0.5919], ["Ir", "4a", 0, 0, 0], ["Al", "4c", 0, 0.2693, 0.25], ["Al", "8f", 0, 0.4093, 0.1028]], "relaxed_in": "r²SCAN", "starting_structure": "a calculated one from the Alexandria database"}, "values": {"sites": {"Ir": {"isomer_shift_mm_per_s": 0.99, "quadrupole_splitting_mm_per_s": 3.62, "Vzz_1e21_V_per_m2": 20.9, "asymmetry": 0.87, "Vzz_axis": "along a"}}}, "ground_state": {"method": "r²SCAN", "program": "dft", "energy_above_hull_meV_per_atom": 116, "magnetic_order": "none"}, "notes_on_the_results": {"notes": ["The parameters are for atoms at rest. Velocities are for the γ ray of 73 keV. The splitting has the sign of eQVzz, for the ground level's tabulated quadrupole moment Q of +751 mb (Stone, IAEA, INDC(NDS)-0833, 2021).", "By Löwdin's projections in the DFT code, Ir's d orbitals hold 8.09 electrons, and dxy + dx²−y² − (dxz + dyz)/2 − dz² is −0.01, with z along the axis of Vzz. These counts move charge from anions to cations, so they compare only between sites with like neighbours, and to about 0.03 electron. A positive imbalance makes Vzz more positive, but uneven p orbitals, which aren't counted, often outweigh it.", "The isomer shift is against Ir metal, from the density at the nucleus by a straight line that is fitted to the measured shifts of 7 sites. So few sites make the known error itself unsure, and five of them are complex ions, which we calculated in salts of our own choice."]}, "run_times": {"this_property": ["r²SCAN single point with electric field gradients (14 atoms, 864 k-points): 2.5 min on 4 vCPUs (Intel Xeon).", "r²SCAN single point with electric field gradients on a coarser k-mesh as a check (14 atoms, 384 k-points): 58 s on 4 vCPUs (Intel Xeon).", "r²SCAN single point (14 atoms, 384 k-points): 8 s on 16 vCPUs (AMD EPYC).", "Together these used 16 vCPU-minutes."]}}